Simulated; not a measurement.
{"formula": "CoZn", "space_group": "P4/nmm", "property": "plasma frequency and Fermi velocity", "method": {"name": "r²SCAN", "program": "The DFT code and BoltzTraP2 26.3.1", "known_error": "In our tests on 28 metals, its plasma frequencies missed the measured ones by 13% in the median and were mostly too high, most of all in the magnets Fe and FeSn, at 1.7 and 2.6 times the measured."}, "notes": ["BoltzTraP2 interpolated the bands from 858 irreducible k-points. The sums over the Fermi surface are at 300 K, without spin–orbit coupling. The plasma frequency is Drude's, unscreened. All electrons are taken to have one mean free path λ, which isn't calculated. Correlations that make electrons heavier are left out.", "These are the figures of the magnetic order that is given, and can change much with that order.", "The remaining notes are on the crystal's structure and ground state.", "r²SCAN puts the magnetic metals Cr, Fe and Co too low in energy beside many of their compounds, so one that has been made can seem unstable, most of all where that element is among its competing phases.", "r²SCAN can give a metal moments that are too large, or that the real one lacks, and can choose the wrong order."], "structure": {"origin_choice": 2, "cell": {"a": 2.771, "c": 6.366}, "sites": [["Co", "2c", 0.25, 0.25, 0.1026], ["Zn", "2c", 0.25, 0.25, 0.6429]], "relaxed_in": "r²SCAN", "starting_structure": "a calculated one from the Alexandria database"}, "values": {"plasma_frequency_eV": 6.87, "rms_fermi_velocity_1e5_m_per_s": 6.07, "resistivity_times_mean_free_path_1e-16_ohm_m2": 8.56, "lowest_plasma_frequency_eV": 6.33, "highest_plasma_frequency_eV": 7.13, "resistivity_times_mean_free_path_along_best_axis_1e-16_ohm_m2": 7.35, "resistivity_times_mean_free_path_along_worst_axis_1e-16_ohm_m2": 12.8, "spin_polarisation_of_current_percent": 68}, "ground_state": {"method": "r²SCAN", "program": "dft", "energy_above_hull_meV_per_atom": 59, "magnetic_order": "ferromagnetic"}, "notes_on_the_results": {"notes": ["The plasma frequency is 7.13 eV in the ab plane and 6.33 along c, with a root mean square of 6.87.", "The resistivity times λ is 7.35 × 10⁻¹⁶ Ω m² in the ab plane and 12.8 along c, with a harmonic mean of 8.56.", "The mean plasma frequency is 6.30 eV for the majority spin and 2.75 eV for the minority spin, which add in squares. In these sums the two spins have 0.13 and 0.47 states per eV and atom, with root-mean-square velocities of 11.9 and 2.74 × 10⁵ m/s. With one relaxation time, the current's spin polarisation is 68%, in favour of the majority spin."]}, "run_times": {"this_property": ["r²SCAN single point with band energies, 5 runs (4 atoms, 4,332 k-points, spin-polarised): from 8 s (bands at 147 k-points) to 14 s (bands at 320 k-points) on 16 vCPUs (AMD EPYC), summing to 56 s.", "BoltzTraP2, band interpolation and Boltzmann transport, 3 runs (4 atoms, 10 bands): from 22 s (858 irreducible k-points) to 34 s (147 irreducible k-points) on 4 vCPUs (AMD EPYC), summing to 83 s.", "Together these used 20 vCPU-minutes."]}}